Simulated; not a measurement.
{"formula": "ThCoSb", "space_group": "F-43m", "property": "band gap", "method": {"name": "HSE06, without phonons or spin–orbit coupling, but for the values that name the coupling", "program": "dft", "known_error": "In our tests on eight compounds of Cr, Fe, Co or Ni without moments, HSE06's gap was always wider than the measured one, by 0.5 to 2.3 eV, about as much as it lay above plain r²SCAN's."}, "notes": ["HSE06's band edges were sought on its k-mesh, at points where the ground state's bands lie at or near their edges, and where its own levels pointed to a narrower gap. So a place that symmetry doesn't fix is usually taken from those bands, and is only rough.", "The change that spin–orbit coupling makes to the gap is from HSE06 made self-consistent with it.", "Coordinates of k are in the reciprocal axes of the conventional cell.", "The remaining notes are on the crystal's structure and ground state.", "r²SCAN puts the magnetic metals Cr, Fe and Co too low in energy beside many of their compounds, so one that has been made can seem unstable, most of all where that element is among its competing phases."], "structure": {"cell": {"a": 6.5}, "sites": [["Th", "4a", 0, 0, 0], ["Co", "4c", 0.25, 0.25, 0.25], ["Sb", "4b", 0.5, 0.5, 0.5]], "relaxed_in": "r²SCAN", "starting_structure": "a calculated one from the Alexandria database"}, "values": {"band_gap_eV": 1.14, "gap_type": "indirect", "valence_top_at": "L", "conduction_bottom_at": "near k = (0.5, 0, 0)", "least_direct_gap_eV": 1.8, "least_direct_gap_at": "Γ", "band_gap_with_spin_orbit_eV": 1.05, "least_direct_gap_with_spin_orbit_eV": 1.47}, "ground_state": {"method": "r²SCAN", "program": "dft", "energy_above_hull_meV_per_atom": 46, "band_gap_eV": 0.77, "band_gap_with_spin_orbit_eV": 0.67, "magnetic_order": "none"}, "run_times": {"this_property": ["HSE06 single point with band energies (3 atoms, 6×6×6 k-mesh, bands at 4 k-points): 12 s on 16 vCPUs (Intel Xeon).", "HSE06 single point (3 atoms, 4×4×4 k-mesh): 4 s on 16 vCPUs (AMD EPYC).", "HSE06+SOC single point (3 atoms, 4×4×4 k-mesh): 29 s on 16 vCPUs (Intel Xeon).", "Together these used 12 vCPU-minutes."]}}